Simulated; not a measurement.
{"formula": "Hf2TaNb5", "space_group": "I4/mmm", "property": "plasma frequency and Fermi velocity", "method": {"name": "r²SCAN", "program": "The DFT code and BoltzTraP2 26.3.1", "known_error": "In our tests on 28 metals, its plasma frequencies missed the measured ones by 13% in the median and were mostly too high, most of all in the magnets Fe and FeSn, at 1.7 and 2.6 times the measured."}, "notes": ["BoltzTraP2 interpolated the bands from 2208 irreducible k-points. The sums over the Fermi surface are at 300 K, without spin–orbit coupling. The plasma frequency is Drude's, unscreened. All electrons are taken to have one mean free path λ, which isn't calculated. Correlations that make electrons heavier are left out."], "values": {"plasma_frequency_eV": 6.25, "rms_fermi_velocity_1e5_m_per_s": 4.47, "resistivity_times_mean_free_path_1e-16_ohm_m2": 5.93, "lowest_plasma_frequency_eV": 4.92, "highest_plasma_frequency_eV": 6.82, "resistivity_times_mean_free_path_along_best_axis_1e-16_ohm_m2": 4.9, "resistivity_times_mean_free_path_along_worst_axis_1e-16_ohm_m2": 10.3}, "structure": {"cell": {"a": 4.713, "c": 13.73}, "sites": [["Hf", "4e", 0, 0, 0.2481], ["Ta", "2a", 0, 0, 0], ["Nb", "2b", 0, 0, 0.5], ["Nb", "8g", 0, 0.5, 0.1143]], "relaxed_in": "r²SCAN", "starting_structure": "a calculated one from the Alexandria database"}, "ground_state": {"method": "r²SCAN", "program": "dft", "energy_above_hull_meV_per_atom": 57, "magnetic_order": "none"}, "notes_on_the_results": {"notes": ["The plasma frequency is 6.82 eV in the ab plane and 4.92 along c, with a root mean square of 6.25. On their own k-mesh, these sums have 1.42 states per eV and atom at the Fermi level.", "The resistivity times λ is 4.90 × 10⁻¹⁶ Ω m² in the ab plane and 10.3 along c, with a harmonic mean of 5.93."]}, "run_times": {"this_property": ["r²SCAN single point with band energies, 2 runs (8 atoms, 288 k-points): 18 s (bands at 60 k-points) and 20 s (bands at 153 k-points) on 4 vCPUs (AMD EPYC).", "r²SCAN single point with band energies, 8 runs (8 atoms, 288 k-points): from 10 s (bands at 338 k-points) to 30 s (bands at 1,104 k-points) on 16 vCPUs (AMD EPYC), summing to 2.1 min.", "BoltzTraP2, band interpolation and Boltzmann transport, 5 runs (8 atoms, 10 bands): from 7 s (60 irreducible k-points) to 41 s (2,208 irreducible k-points) on 4 vCPUs (AMD EPYC), summing to 77 s.", "Together these used 42 vCPU-minutes."]}}